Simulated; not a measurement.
{"formula": "C18H33N3O5", "space_group": "P1", "property": "refractive index and optical absorption", "method": {"name": "r²SCAN+rVV10 by independent particles, moved to HSE06's gap, without excitons, local fields, phonons or spin–orbit coupling", "program": "dft", "known_error": "In our tests on three crystals of molecules or rare-gas atoms the refractive index was 6 to 9% too high, partly because their relaxed cells are denser than the measured ones."}, "notes": ["The onsets rest on HSE06's gap, which is too narrow in such crystals, and leave out excitons, which lower a real edge and so take back much of that error, or reverse it. In our two tests, that gap lay 0.3 and 0.4 eV above the measured edge of absorption.", "Coordinates of k are in the reciprocal axes of the conventional cell.", "The remaining notes are on the crystal's structure and ground state.", "In a crystal of molecules, the gap in r²SCAN+rVV10 was typically 35 to 45% narrower than by G₀W₀ in our tests."], "values": {"refractive_index_at_long_wavelengths": 1.58, "electronic_permittivity": 2.48, "refractive_index_at_589_nm": 1.59, "refractive_index_at_589_nm_by_polarisation": {"at 14° from b": 1.55, "at 17° from c": 1.59, "at 20° from a": 1.63}, "birefringence_at_long_wavelengths": 0.078, "birefringence_at_589_nm": 0.085, "abbe_number": 58, "onset_of_direct_absorption_at_1_per_μm_eV": 6.29, "onset_above_band_gap_eV": 0.03, "onset_of_direct_absorption_at_10_per_μm_eV": 6.56, "direct_absorption_at_589_nm_per_μm": 0, "efficiency_of_an_ideal_solar_cell_0.5_μm_thick_by_direct_absorption_percent": 0.0}, "structure": {"cell": {"a": 4.761, "b": 5.784, "c": 19.513, "alpha": 84.29, "beta": 88.26, "gamma": 67.5}, "sites": [["C", "1a", 0, 0, 0], ["C", "1a", 0.0049, 0.7529, 0.0347], ["C", "1a", 0.0847, 0.716, 0.1108], ["C", "1a", 0.0723, 0.4723, 0.1435], ["C", "1a", 0.1182, 0.1113, 0.5433], ["C", "1a", 0.1277, 0.3344, 0.4958], ["C", "1a", 0.1488, 0.1458, 0.6188], ["C", "1a", 0.2048, 0.2363, 0.3059], ["C", "1a", 0.2939, 0.451, 0.8221], ["C", "1a", 0.2958, 0.6536, 0.766], ["C", "1a", 0.306, 0.2467, 0.3777], ["C", "1a", 0.3754, 0.5131, 0.8908], ["C", "1a", 0.4409, 0.0351, 0.2674], ["C", "1a", 0.4619, 0.7737, 0.2926], ["C", "1a", 0.5261, 0.1925, 0.8074], ["C", "1a", 0.8844, 0.5799, 0.5157], ["C", "1a", 0.9044, 0.3901, 0.6385], ["C", "1a", 0.916, 0.613, 0.5914], ["H", "1a", -0.0266, 0.4988, 0.9329], ["H", "1a", -0.0118, 0.212, 0.3071], ["H", "1a", 0.0664, 0.4459, 0.8258], ["H", "1a", 0.1347, 0.6299, 0.5989], ["H", "1a", 0.1386, 0.9854, 0.6518], ["H", "1a", 0.1199, 0.836, 0.7745], ["H", "1a", 0.167, 0.4202, 0.2784], ["H", "1a", 0.2125, 0.0224, 0.0098], ["H", "1a", 0.2563, 0.6037, 0.7157], ["H", "1a", 0.3079, 0.7232, 0.1175], ["H", "1a", 0.2963, 0.9387, 0.5284], ["H", "1a", 0.2347, 0.7682, 0.2944], ["H", "1a", 0.3526, 0.3428, 0.4994], ["H", "1a", 0.3731, 0.1509, 0.6276], ["H", "1a", 0.4802, 0.1454, 0.7571], ["H", "1a", 0.5225, 0.0437, 0.8462], ["H", "1a", 0.5156, 0.6725, 0.765], ["H", "1a", 0.5589, 0.7217, 0.3446], ["H", "1a", 0.5432, 0.3251, 0.1587], ["H", "1a", 0.6624, 0.0505, 0.2711], ["H", "1a", 0.6033, 0.6367, 0.2587], ["H", "1a", 0.7545, 0.1953, 0.8065], ["H", "1a", 0.6609, 0.5736, 0.5067], ["H", "1a", 0.68, 0.3805, 0.6339], ["H", "1a", 0.74, 0.7885, 0.6053], ["H", "1a", 0.7876, 0.733, 0.0275], ["H", "1a", 0.8122, 0.1566, 0.0196], ["H", "1a", 0.8966, 0.7384, 0.4819], ["H", "1a", 0.9675, 0.0107, 0.9444], ["H", "1a", 0.9002, 0.0944, 0.535], ["H", "1a", 0.9304, 0.4149, 0.6924], ["H", "1a", 0.9161, 0.8686, 0.1364], ["H", "1a", 0.8817, 0.2969, 0.4116], ["O", "1a", 0.2425, 0.539, 0.0074], ["O", "1a", 0.359, 0.0678, 0.195], ["O", "1a", 0.5722, 0.2152, 0.3904], ["O", "1a", 0.6113, 0.5495, 0.8987], ["O", "1a", 0.8316, 0.4388, 0.1495], ["N", "1a", 0.0851, 0.3018, 0.4246], ["N", "1a", 0.1762, 0.5163, 0.9406], ["N", "1a", 0.3416, 0.3005, 0.1656]], "relaxed_in": "r²SCAN+rVV10", "starting_structure": "a measured one from the Crystallography Open Database"}, "ground_state": {"method": "r²SCAN+rVV10", "program": "dft", "energy_above_hull_meV_per_atom": 161, "magnetic_order": "none"}, "notes_on_the_results": {"notes": ["Every transition is moved up by 1.18 eV, which makes the least direct gap 6.29 eV, as in HSE06. The band gap in HSE06 is 6.25 eV, and without phonons nothing is absorbed between the two.", "The transition across r²SCAN+rVV10's least direct gap, at the zone-boundary point k = (0, 0.5, 0), is weak: its Kane energy 2|p|²/m is 0.14 eV, as a mean over polarisations. The first transition at that point whose mean Kane energy is 1 eV or more lies 0.31 eV higher.", "Some polarisation reaches 1 per μm at 6.29 eV, and at 6.61 eV all of them do, a spread of 0.32 eV. The first polarisation lies at 25° from c and the last at 10° from b, 88° apart.", "Up to 13 eV, the mean ε₂, smoothed by 0.1 eV, has peaks of 1.6 at 7.0 eV and 1.5 at 9.2 eV.", "The remaining notes are on the crystal's structure and ground state.", "Its volume ends 7% smaller than in the measured structure from which it began. The calculation leaves out thermal and zero-point expansion."]}, "run_times": {"this_property": ["HSE06 single point with band energies (59 atoms, 16 k-points, bands at 5 k-points): 50 s on 16 vCPUs (AMD EPYC).", "r²SCAN+rVV10 single point with independent-particle optics (59 atoms, 50 k-points, 204 bands, k·p interpolation between the k-points): 78 s on 16 vCPUs (AMD EPYC).", "r²SCAN+rVV10 single point with independent-particle optics (59 atoms, 50 k-points, 1 k-point for the optics, 90 empty bands): 60 s on 16 vCPUs (AMD EPYC).", "Together these used 50 vCPU-minutes."]}}